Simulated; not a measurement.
{"formula": "CoSb2", "space_group": "Pnnm", "property": "relaxed structure and formation energy", "method": {"name": "r²SCAN", "program": "dft", "known_error": "On compounds other than oxides and halides in our tests, it missed measured formation enthalpies by 0.06 eV per atom and volumes by 1.6% on average."}, "notes": ["A learned potential took the relaxation's first steps, and DFT finished it. No distortion of lower symmetry was looked for, except any that an order of spins or orbitals brings, so the crystal may be unstable against one.", "The values with spin–orbit coupling rest on a further run, with no atom moved. All the others leave it out.", "The hull is built from a list of measured and predicted phases of these elements, in the same method. Most of those were relaxed by a learned potential and then loosely by DFT, which in a few left the potential's cell as it was.", "In our tests the cohesive energies of 22 transition metals missed by 0.4 eV per atom on average, and a compound carries its elements' errors in proportion.", "The states at the Fermi level are averaged over about 0.1 eV.", "A real form can lie above another if it is made at high pressure or temperature. DFT can also misrank two forms, as r²SCAN puts rutile above anatase, and hcp Co above bcc.", "r²SCAN puts the magnetic metals Cr, Fe and Co too low in energy beside many of their compounds, so one that has been made can seem unstable, most of all where that element is among its competing phases. In our tests, the formation energies of CoSb, Co₂P, Zr₂Co, HfCo₂, FeGe, FeSi and Cr₃Si lay about 0.1 to 0.2 eV per atom above measured ones, but those of Pt's alloys with Cr or Fe (CrPt₃, FePt, FePt₃ and Fe₃Pt) lay about as far below."], "structure": {"cell": {"a": 5.576, "b": 6.386, "c": 3.39}, "sites": [["Co", "2a", 0, 0, 0], ["Sb", "4g", 0.2005, 0.3581, 0]], "relaxed_in": "r²SCAN", "before_relaxation": {"source": "a calculated one from the Materials Project", "space_group": "Pnnm", "cell": {"a": 5.556, "b": 6.385, "c": 3.395}, "sites": [["Co", "2a", 0, 0, 0], ["Sb", "4g", 0.2015, 0.357, 0]]}}, "values": {"formation_energy_eV_per_atom": -0.081, "energy_above_hull_meV_per_atom": 46, "cohesive_energy_eV_per_atom": 3.35, "band_gap_eV": 0.0, "states_at_fermi_level_per_eV_per_atom": 0.28, "unenhanced_sommerfeld_coefficient_mJ_per_K2_per_mol_of_atoms": 0.67, "density_g_per_cm3": 8.32, "volume_Å3_per_atom": 20.12, "magnetic_order": "none", "formation_energy_with_spin_orbit_eV_per_atom": -0.079, "band_gap_with_spin_orbit_eV": 0.0, "states_at_fermi_level_with_spin_orbit_per_eV_per_atom": 0.28, "dimensions_of_bonding": 3, "is_polar": false, "nearest_neighbours_Å": {"Co–Sb": 2.55}, "neighbours": {"Co": "6 Sb at 2.55 Å [octahedron, angles 83 to 97°]", "Sb": "3 Co at 2.55 Å and 1 Sb at 2.88 Å"}, "shortest_distances_of_other_pairs_Å": {"Co–Co": 3.39}, "lowest_mixture_of_other_formulas": [{"formula": "CoSb3", "space_group": "Im-3", "share_of_atoms": 0.889, "formation_energy_eV_per_atom": -0.142, "structure_is_from": "the Materials Project"}, {"formula": "Co", "share_of_atoms": 0.111}], "energy_above_that_mixture_meV_per_atom": 46}, "measured": ["Measured on CoSb2 (P21/c): band gap 0.17 eV (thermal gap).", "Measured on CoSb2 (arsenopyrite, P21/c): density 8.37 g/cm³ (298 K).", "Measured on CoSb2 (P21/c): density 8.34 g/cm³ (300 K).", "Measured on CoSb2 (P21/c): formation enthalpy -54 kJ/mol, or -0.187 eV/atom (298 K).", "Measured on CoSb2 (P21/c): formation enthalpy -54 kJ/mol (298 K)."], "notes_on_the_results": {"notes": ["The formation energy is relative to ferromagnetic fcc Co (lower in r²SCAN than its usual form) and rhombohedral Sb.", "Another structure of this formula, one from the Materials Project in space group P2_1/c, lies 10 meV per atom below the crystal. That structure has a formation energy of −0.091 eV per atom and 20.1 Å³ per atom, and is listed with 12 atoms in its primitive cell. On its own mesh of k-points, that structure's gap is zero in r²SCAN. The Materials Project or the COD lists a sample in that space group.", "The relaxed crystal is itself among the listed phases, one from the Materials Project, and the Materials Project or the COD lists a sample in its space group.", "No lower state came from starting with parallel or opposed spins."]}, "run_times": {"relaxation_and_ground_state": ["r²SCAN single point, 11 runs: from 5 s (6 atoms, 320 k-points, light settings) to 1.8 min (12 atoms, 160 k-points, spin-polarised, light settings) on 4 vCPUs (AMD EPYC), summing to 4.2 min.", "r²SCAN single point, 3 runs (12 atoms, spin-polarised, light settings): from 25 s (168 k-points) to 78 s (189 k-points) on 16 vCPUs, summing to 2.3 min.", "r²SCAN relaxation (6 atoms, 320 k-points, 7 steps): 41 s on 4 vCPUs (AMD EPYC).", "r²SCAN single point with band energies (6 atoms, 360 k-points, bands at 318 k-points): 8 s on 16 vCPUs (AMD EPYC).", "r²SCAN single point with density of states (6 atoms, 250 k-points, 2,000-point k-mesh for the density of states): 13 s on 16 vCPUs (Intel Xeon).", "r²SCAN+SOC single point with density of states (6 atoms, 250 k-points, 2,000-point k-mesh for the density of states): 71 s on 16 vCPUs (AMD EPYC).", "Together these used 81 vCPU-minutes."]}}